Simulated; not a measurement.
{"formula": "RbMgScCl6", "space_group": "P-31c", "property": "lattice thermal conductivity", "of": {"temperature_K": 600}, "method": {"name": "the phonons' Boltzmann equation with three-phonon, four-phonon and isotope scattering, and wave-like tunnelling between branches, on forces from r²SCAN+rVV10", "program": "The DFT code, phono3py 4.13 and FourPhonon 1.3, with our own scripts for the force constants", "known_error": "In our tests near 300 K, some in PBEsol, crystals that were too anharmonic for this method or had imaginary modes came out at 0.3 to 4 times the measured value."}, "notes": ["The crystal is taken as perfectly ordered, and any mixing of its elements on one kind of site, as in a solid solution, would usually lower the conductivity, and greatly if their masses differ widely.", "Wavevectors q are in the reciprocal axes of the conventional cell.", "The remaining notes are on the crystal's structure and ground state.", "The gap of a halide in r²SCAN+rVV10 is typically 25 to 35% too narrow, by our tests."], "caution": "Some of these results are doubtful; see the notes after them.", "structure": {"cell": {"a": 6.474, "c": 14.372}, "sites": [["Rb", "2b", 0, 0, 0], ["Mg", "2c", "1/3", "2/3", 0.25], ["Sc", "2d", "2/3", "1/3", 0.25], ["Cl", "12i", 0.0008, 0.3717, 0.6507]], "relaxed_in": "r²SCAN+rVV10", "starting_structure": "a calculated one from the Alexandria database"}, "values": {"conductivity_W_per_m_K": null}, "ground_state": {"method": "r²SCAN+rVV10", "program": "dft", "energy_above_hull_meV_per_atom": 15, "magnetic_order": "none"}, "notes_on_the_results": {"notes": ["The conductivity isn't settled, since in displacements as large as thermal motion's at 600 K the cubic forces are 31.6% of the harmonic ones, and we trust force constants of the lattice at rest only up to 30%. The fitted force constants give no imaginary phonon.", "Its phonons' widths are on average 15.3% of their frequencies, counting none as over 100%, where we trust this perturbation theory only up to 8%. Without four-phonon scattering, whose calculated rates are unsure once they are so high, the mean width would be 10.1%. The solution itself came to 0.56 W/(m K), as a mean over directions. That and the figures below may be far off, and count as no values. In our tests, crystals that were too anharmonic mostly came out at 0.4 to 0.9 times their measured conductivities, but CuI at 4 times. The force constants were fitted to the forces in 78 randomly displaced supercells, with Born charges found by perturbation theory with r²SCAN.", "By direction, the solution came to 0.69 W/(m K) in the plane of a and b, and 0.32 along c.", "The heat capacity is 1.40 MJ/(m³ K). In displacements as large as classical thermal motion's, the cubic forces are 32% of the harmonic ones. The strongest bonds set that figure, which says little of a loosely held atom. Over all the modes, most of which carry little heat, the phonons' widths are on average 15.3% of their frequencies, and would be 10.1% without four-phonon scattering. Four-phonon collisions make 22% of the scattering of those that carry the heat.", "Half of the heat is carried by phonons below 31 cm⁻¹, and nine tenths below 144, in a spectrum that reaches 390 and whose widest gap runs from 198 to 218. Half is carried by free paths of over 2.2 nm, in modes that hold 1.6% of the heat capacity. Half is carried by phonons that are faster than 2.0 km/s, and half by those that live longer than 1.1 ps. These medians follow whichever modes still carry the heat, so more scattering can raise them. Those figures are of the mean over directions. In the worst one, half of the heat is carried by modes that hold 0.67% of the heat capacity, and the carriers' velocities have a median component that way of 1.2 km/s, and their lifetimes a median of 1.7 ps. In the best, those are 0.94%, 1.6 km/s and 1.1 ps.", "By frequency, in steps of 50 cm⁻¹ from zero, the shares of the heat are 69, 14, 8, 3, 1 and 1%, with 4% above 300. By branch, counted from the lowest at each wavevector, the first 6 carry 10, 21, 18, 14, 5 and 4%, and the other 48 together 28%.", "These are the 8 modes with the largest shares of the heat on this mesh of 405 wavevectors, each with its number of equivalent wavevectors, its frequency, speed and lifetime, and their joint share: branch 3 at q = (1/9, 0, 0), ×6, 28 cm⁻¹, 4.2 km/s, 5.6 ps, 9.0%; branch 2 at q = (1/9, 0, 1/5), ×12, 17 cm⁻¹, 2.6 km/s, 7.7 ps, 7.9%; branch 4 at q = (1/9, 0, 1/5), ×12, 31 cm⁻¹, 3.9 km/s, 2.1 ps, 4.7%; branch 2 at q = (1/9, 0, 0), ×6, 17 cm⁻¹, 2.6 km/s, 6.3 ps, 3.9%; branch 1 at q = (1/9, 0, 1/5), ×12, 13 cm⁻¹, 1.8 km/s, 4.6 ps, 2.1%; branch 2 at q = (1/9, 0, 2/5), ×12, 22 cm⁻¹, 2.4 km/s, 2.8 ps, 1.9%; branch 3 at q = (0, 0, 1/5), ×2, 13 cm⁻¹, 2.7 km/s, 12 ps, 1.8%; branch 4 at q = (2/9, 0, 1/5), ×12, 33 cm⁻¹, 2.5 km/s, 2.0 ps, 1.4%. The modes nearest Γ also stand for the longer waves that the mesh misses, so their shares, and those of the lowest frequencies, depend on the mesh. The four-phonon rates are sampled at random, so the lifetime and share of a mode that is scattered mostly that way can be far off.", "It would be 15% higher without four-phonon scattering, the same with one isotope of each element, and the same by relaxation times, which treat every collision as resisting the flow. Tunnelling between modes gives 54% of it, or 0.31 W/(m K), which is left out of the shares of the heat above. Our own correction for the longest sound waves, which phono3py's mesh samples poorly, gives 6% of the conductivity. In grains of 100 nm, whose walls scatter every phonon, it is 0.54 W/(m K), or 96% as much. That includes 0.31 W/(m K) of tunnelling, which was calculated again with the walls' scattering added to the modes' widths. Of the heat in those grains, tunnelling aside, half is carried below 34 cm⁻¹ and nine tenths below 154, and the lowest three branches carry 46%. With tunnelling, the conductivity within such a grain is 0.66 W/(m K) along a, 0.66 along b and 0.31 along c. Tunnelling isn't calculated again for the mean values without four-phonon scattering and with one isotope of each element, but is held at 0.31 W/(m K).", "By the fitted force constants, the lowest optical mode at Γ is 34 cm⁻¹, moving the atoms mostly perpendicular to c, with 77% of its kinetic energy on Cl and 15% on Sc; and the lowest mode of the waves that double the cell, at M, is 18 cm⁻¹, moving the atoms mostly perpendicular to c, with 73% of its kinetic energy on Cl and 14% on Rb. Under 40 cm⁻¹ the fit can be off by tens of cm⁻¹, and can hide a weak instability. A mode can be low because its atoms are heavy, so these shares needn't show which atom is held most loosely.", "At 600 K its phonons are strongly damped. Heat then also shifts their frequencies, which is left out, and can change the value by a third or more.", "A separate calculation of its harmonic spectrum, by frozen waves, found no imaginary mode at its own wavevectors."]}, "run_times": {"this_property": ["Drawing of randomly displaced supercells: 1 s on 4 vCPUs (Intel Xeon).", "r²SCAN+rVV10 single point, 82 runs: from 5 s (54 atoms, 2 k-points) to 29 s (90 atoms, 4 k-points) on 16 vCPUs, summing to 15 min.", "r²SCAN DFPT permittivity and Born charges with their ground state (18 atoms, 32 k-points, further k-points of its own for the field's response): 13 s on 16 vCPUs (AMD EPYC).", "phono3py and FourPhonon, phonon Boltzmann transport with three-phonon scattering and randomly sampled four-phonon processes, after a fit of force constants to given forces (18 atoms, 405 three-phonon q-points): 5.5 min on 16 vCPUs (AMD EPYC).", "Together these used 5.4 vCPU-hours."]}}